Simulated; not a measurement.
{"material": "amorphous Al₁O₀.₃₃N₀.₇₈ on monolayer WSe₂", "family": "amorphous insulators on monolayer channels", "design": {"channel": "WSe2", "host": "Al", "guest": "Al", "share": 0.3, "nitrogen": 0.7}, "what": "one periodic stack of amorphous Al₁O₀.₃₃N₀.₇₈ and monolayer WSe₂, with two interfaces", "formula": "Al78W12H8N62O28Se24", "method": "A stack is periodic, with one perfect trigonal prismatic sheet of 12 formula units between the two faces of a film of the insulator. The film was melted and quenched alone by the learned potential PET-MAD, with every mass set to 25 u, and four hydrogens on each face, which extra anions balance (two H₂O in an oxide). Restraints kept it within 21 Å, the anions apart, and each hydrogen on an anion near its face. That potential, with D3's dispersion, laid the sheet on the film and set the stack's height. Then r²SCAN+rVV10 relaxed its atoms for up to about eight steps at Γ, and r²SCAN at one other k-point lined up the sheet and the film's middle by the potentials at their atoms. The insulator's edges are medians over 6 cells of the glass alone, which PET-MAD quenched and r²SCAN relaxed. They are from PBE0 with 1/ε∞ of exact exchange, in one snapshot of PET-MAD's zero-point and 300 K vibrations. The sheet is cut from the 2H crystal, as r²SCAN+rVV10 relaxes that. Its edges are the free sheet's in HSE06, each moved as spin–orbit coupling moves r²SCAN's. The code is our DFT code, but for the crystal, the spin–orbit shifts and the glass's ε∞, which are VASP's.", "check_against_measurements": {"summary": "This method failed its check, against 20 barriers for holes by photoemission on MoS₂ and WS₂ of one or more layers. A change of insulator was 1.31 eV off (root mean square), where 0.5 was allowed and predicting no change gives 1.28. The values were 1.0 eV off, and the worst, one each of TiO₂ and ZnO, 2.5 eV. Three changes of channel on silica were 0.95 eV off, against 0.57. Six conduction edges by internal photoemission were from 0.4 eV too low to 1.4 eV too high. These figures are from before hydrogen was tethered to the anions in the melt. The channel's gap, which the barrier for electrons subtracts, is unchecked, as are the density, the permittivity and the bonds.", "properties": {}}, "caveats": ["The barriers rest on the dipoles of the film's faces, which the potential and the assumed amount of hydrogen set, and the standard errors leave that out. The potential feels no long-range field, and nothing keeps a film unpolarised. So a stack's barriers are for the film's middle, between faces whose own can differ by 2 eV. An insulator that is grown on a sheet may meet it quite differently, and its screening of the sheet's gap isn't included.", "A stack has a gap if r²SCAN gives it over 0.3 eV at its one k-point. The others are averaged in, and the mean is unsound if they are the majority.", "By our own rule, a cell is partly crystallised if its cations' strongest Bragg peak is over half a perfect crystal's. Glassy ones have 0.15 to 0.4 of it, and some lie between.", "The hybrid's gaps of these glasses can miss those of real films by about 2 eV either way. Silica's is 9.9 eV against a measured 8.9 (Afanas'ev and Stesmans, 2000).", "The quick quench leaves defects in some films, such as molecules of water, or silicon with under four anions."], "this_stack": {"electron_barrier_ev": 1.113, "hole_barrier_ev": 1.486, "r2scan_gap_at_one_k_point_ev": 1.61}, "mean_of_all_stacks": {"electron_barrier_ev": 0.983, "hole_barrier_ev": 1.617, "percent_with_a_gap": 100.0}, "partly_crystallised": false, "strongest_bragg_peak_of_the_cations": 0.246, "closest_pair_across_without_hydrogen": {"atoms": "Se–O", "angstrom": 2.78}, "hydrogens_on_no_anion": 0, "oxygens_with_two_or_more_hydrogens": 0, "quench_ps": 14.7, "structure_from_learned_potential": {"lattice_angstrom": [[11.424, 0.0, 0.0], [-5.712, 9.894, 0.0], [0.0, 0.0, 25.851]], "sites_fractional": [["W", 0.1828, 0.6912, 0.0611], ["Se", 0.8494, 0.3574, 0.9962], ["Se", 0.8491, 0.359, 0.1252], ["W", 0.3494, 0.0261, 0.061], ["Se", 0.0163, 0.6934, 0.9968], ["Se", 0.0152, 0.6917, 0.1239], ["W", 0.1834, 0.1926, 0.0611], ["Se", 0.8488, 0.8632, 0.9994], ["Se", 0.8483, 0.8585, 0.1263], ["W", 0.3494, 0.5244, 0.0608], ["Se", 0.0149, 0.1913, 0.9973], ["Se", 0.0208, 0.1974, 0.1268], ["W", 0.5153, 0.8569, 0.0617], ["Se", 0.1822, 0.5246, 0.9966], ["Se", 0.1834, 0.5254, 0.1256], ["W", 0.5166, 0.3575, 0.0599], ["Se", 0.1821, 0.0255, 0.9966], ["Se", 0.1832, 0.026, 0.1259], ["W", 0.6819, 0.692, 0.0617], ["Se", 0.3493, 0.358, 0.9958], ["Se", 0.3524, 0.3579, 0.124], ["W", 0.8497, 0.0281, 0.0633], ["Se", 0.5166, 0.6922, 0.9966], ["Se", 0.5144, 0.689, 0.1262], ["W", 0.6822, 0.1923, 0.061], ["Se", 0.3491, 0.8574, 0.9978], ["Se", 0.3495, 0.8591, 0.125], ["W", 0.8487, 0.5239, 0.0602], ["Se", 0.5164, 0.1904, 0.9959], ["Se", 0.5158, 0.1924, 0.1253], ["W", 0.016, 0.8609, 0.0614], ["Se", 0.6834, 0.5268, 0.9964], ["Se", 0.6825, 0.5237, 0.125], ["W", 0.0162, 0.3592, 0.0614], ["Se", 0.6829, 0.0243, 0.9977], ["Se", 0.6791, 0.0257, 0.1258], ["Al", 0.8418, 0.3972, 0.597], ["Al", 0.096, 0.582, 0.6665], ["Al", 0.0846, 0.193, 0.6805], ["O", 0.128, 0.9149, 0.8649], ["O", 0.9573, 0.5592, 0.6259], ["N", 0.9491, 0.0188, 0.3434], ["N", 0.7012, 0.1604, 0.8712], ["Al", 0.9415, 0.0147, 0.2712], ["Al", 0.7892, 0.009, 0.3683], ["N", 0.3672, 0.1499, 0.2741], ["N", 0.2469, 0.0865, 0.7771], ["N", 0.366, 0.6477, 0.3953], ["N", 0.1975, 0.7423, 0.7963], ["Al", 0.912, 0.7371, 0.5819], ["Al", 0.115, 0.3703, 0.6031], ["N", 0.0748, 0.9017, 0.5995], ["N", 0.842, 0.0873, 0.4375], ["Al", 0.0104, 0.8759, 0.6656], ["Al", 0.8912, 0.6044, 0.6866], ["N", 0.8665, 0.4271, 0.342], ["N", 0.6994, 0.8268, 0.7194], ["N", 0.2987, 0.3994, 0.2375], ["Al", 0.2502, 0.6123, 0.7975], ["Al", 0.016, 0.6627, 0.7745], ["Al", 0.5279, 0.2283, 0.6359], ["Al", 0.5322, 0.9858, 0.3657], ["N", 0.8101, 0.6898, 0.3373], ["Al", 0.8221, 0.4237, 0.4781], ["N", 0.2709, 0.3246, 0.6976], ["N", 0.1848, 0.7899, 0.4302], ["Al", 0.7769, 0.6764, 0.2637], ["Al", 0.7075, 0.6739, 0.6954], ["O", 0.1408, 0.2086, 0.857], ["N", 0.5209, 0.4994, 0.5163], ["Al", 0.9604, 0.0245, 0.4602], ["N", 0.0069, 0.4461, 0.4739], ["N", 0.3627, 0.6773, 0.2576], ["Al", 0.4171, 0.1018, 0.7506], ["Al", 0.4646, 0.5824, 0.8052], ["Al", 0.8864, 0.1174, 0.5699], ["Al", 0.613, 0.689, 0.5216], ["Al", 0.09, 0.6396, 0.4778], ["Al", 0.5822, 0.5099, 0.4481], ["Al", 0.1805, 0.7804, 0.3602], ["N", 0.6392, 0.8351, 0.3567], ["N", 0.1287, 0.4234, 0.7791], ["Al", 0.8582, 0.4247, 0.267], ["O", 0.5202, 0.9054, 0.4354], ["N", 0.0369, 0.4334, 0.2562], ["Al", 0.6873, 0.3568, 0.7178], ["O", 0.6195, 0.8943, 0.8159], ["O", 0.2567, 0.6558, 0.4927], ["O", 0.161, 0.4731, 0.6616], ["N", 0.7378, 0.5387, 0.7288], ["N", 0.5183, 0.3834, 0.6096], ["N", 0.8863, 0.5994, 0.246], ["Al", 0.1055, 0.1811, 0.3709], ["Al", 0.1174, 0.3315, 0.2371], ["N", 0.3198, 0.5586, 0.8523], ["Al", 0.2465, 0.8621, 0.8502], ["O", 0.7814, 0.3195, 0.7664], ["N", 0.4249, 0.0647, 0.6063], ["Al", 0.6819, 0.2584, 0.8232], ["N", 0.2663, 0.4832, 0.5643], ["N", 0.2188, 0.9768, 0.5126], ["Al", 0.9557, 0.3581, 0.7479], ["Al", 0.9494, 0.8569, 0.364], ["N", 0.1899, 0.806, 0.2395], ["Al", 0.865, 0.7005, 0.479], ["Al", 0.6219, 0.9162, 0.5899], ["N", 0.0025, 0.6931, 0.5229], ["Al", 0.3851, 0.0988, 0.5402], ["N", 0.0059, 0.0158, 0.6976], ["O", 0.9211, 0.8523, 0.2487], ["N", 0.8188, 0.0531, 0.2421], ["N", 0.9513, 0.8566, 0.4387], ["Al", 0.1333, 0.0639, 0.5571], ["Al", 0.2888, 0.9672, 0.2913], ["O", 0.3711, 0.1881, 0.88], ["N", 0.7005, 0.2641, 0.2501], ["Al", 0.3302, 0.2637, 0.7517], ["Al", 0.2459, 0.4651, 0.7202], ["N", 0.3834, 0.3891, 0.8041], ["N", 0.7665, 0.6832, 0.5413], ["Al", 0.9416, 0.8128, 0.8531], ["O", 0.5171, 0.1128, 0.4973], ["Al", 0.4603, 0.3552, 0.3672], ["O", 0.7207, 0.0551, 0.5377], ["N", 0.1084, 0.8736, 0.3279], ["Al", 0.6742, 0.0782, 0.4753], ["Al", 0.4353, 0.5668, 0.2436], ["N", 0.4896, 0.2698, 0.7126], ["N", 0.3699, 0.8859, 0.3329], ["Al", 0.6479, 0.4928, 0.5581], ["O", 0.9029, 0.6481, 0.8225], ["Al", 0.513, 0.7364, 0.6969], ["Al", 0.4565, 0.4066, 0.6717], ["N", 0.0667, 0.3334, 0.3776], ["Al", 0.7044, 0.2614, 0.3633], ["N", 0.9142, 0.9112, 0.8058], ["Al", 0.2798, 0.2542, 0.2769], ["N", 0.0538, 0.8104, 0.7278], ["Al", 0.8309, 0.9941, 0.6937], ["Al", 0.383, 0.3952, 0.5599], ["Al", 0.2133, 0.3691, 0.8315], ["Al", 0.4701, 0.3348, 0.8488], ["N", 0.7084, 0.1048, 0.3396], ["Al", 0.542, 0.2122, 0.4429], ["Al", 0.3368, 0.7693, 0.4404], ["O", 0.9787, 0.0561, 0.5296], ["Al", 0.8197, 0.2013, 0.6516], ["Al", 0.1419, 0.9366, 0.4493], ["O", 0.8461, 0.747, 0.9084], ["Al", 0.6374, 0.6779, 0.3364], ["Al", 0.552, 0.2585, 0.2792], ["Al", 0.7271, 0.5616, 0.801], ["O", 0.5177, 0.1255, 0.385], ["Al", 0.2627, 0.4473, 0.3893], ["N", 0.9893, 0.5349, 0.7247], ["O", 0.6395, 0.3921, 0.8323], ["O", 0.0974, 0.1697, 0.2588], ["O", 0.3773, 0.9669, 0.71], ["Al", 0.3703, 0.8957, 0.6389], ["N", 0.7698, 0.5353, 0.4408], ["O", 0.2579, 0.3995, 0.4566], ["N", 0.1414, 0.1145, 0.4327], ["O", 0.5341, 0.1154, 0.7964], ["O", 0.0896, 0.2027, 0.6115], ["Al", 0.7337, 0.1317, 0.2701], ["O", 0.2749, 0.7851, 0.579], ["Al", 0.2905, 0.2545, 0.4664], ["O", 0.5366, 0.5366, 0.3807], ["N", 0.4064, 0.924, 0.8779], ["Al", 0.5514, 0.7593, 0.4157], ["Al", 0.1596, 0.8333, 0.5554], ["O", 0.6401, 0.7043, 0.4537], ["Al", 0.2107, 0.1043, 0.8504], ["N", 0.9302, 0.2108, 0.7061], ["O", 0.7533, 0.4159, 0.5439], ["N", 0.9301, 0.3004, 0.5904], ["N", 0.6021, 0.6281, 0.2664], ["O", 0.532, 0.5848, 0.6777], ["N", 0.6426, 0.6545, 0.8145], ["Al", 0.5707, 0.9991, 0.843], ["Al", 0.2253, 0.8296, 0.7299], ["Al", 0.1924, 0.4779, 0.4983], ["Al", 0.9275, 0.2841, 0.4296], ["Al", 0.0288, 0.7834, 0.2662], ["N", 0.2969, 0.2204, 0.5375], ["Al", 0.7271, 0.837, 0.7944], ["Al", 0.3721, 0.6969, 0.5759], ["N", 0.7173, 0.2949, 0.6526], ["N", 0.2862, 0.3141, 0.3476], ["N", 0.8479, 0.7166, 0.6497], ["N", 0.5335, 0.7785, 0.5426], ["N", 0.3813, 0.6296, 0.7477], ["Al", 0.0359, 0.4475, 0.3352], ["Al", 0.0504, 0.9644, 0.7595], ["N", 0.4771, 0.8127, 0.6394], ["N", 0.7383, 0.2601, 0.4405], ["Al", 0.7768, 0.5227, 0.3651], ["Al", 0.354, 0.7148, 0.3296], ["N", 0.6131, 0.3647, 0.3378], ["N", 0.7789, 0.0267, 0.6292], ["O", 0.2232, 0.7466, 0.6732], ["Al", 0.1749, 0.6293, 0.2568], ["N", 0.1609, 0.6274, 0.3288], ["N", 0.4621, 0.3146, 0.4366], ["H", 0.8996, 0.6018, 0.2066], ["H", 0.4229, 0.7715, 0.2425], ["H", 0.2127, 0.8322, 0.2016], ["H", 0.8104, 0.041, 0.2032], ["H", 0.4232, 0.9978, 0.9041], ["H", 0.7525, 0.7153, 0.9006], ["H", 0.7814, 0.174, 0.8921], ["H", 0.3423, 0.5996, 0.8881]]}, "structure_after_r2scan": {"lattice_angstrom": [[11.424, 0.0, 0.0], [-5.712, 9.894, 0.0], [0.0, 0.0, 25.851]], "sites_fractional": [["W", 0.2187, 0.7817, 0.0624], ["Se", 0.8862, 0.4468, 0.9972], ["Se", 0.885, 0.447, 0.126], ["W", 0.386, 0.1167, 0.0628], ["Se", 0.0532, 0.7818, 0.997], ["Se", 0.0502, 0.7819, 0.1255], ["W", 0.2206, 0.2822, 0.0628], ["Se", 0.886, 0.9505, 0.9973], ["Se", 0.8863, 0.9467, 0.1259], ["W", 0.387, 0.6163, 0.0614], ["Se", 0.0531, 0.2813, 0.9983], ["Se", 0.0542, 0.2819, 0.128], ["W", 0.5533, 0.9483, 0.0622], ["Se", 0.2185, 0.6154, 0.9975], ["Se", 0.22, 0.6153, 0.1268], ["W", 0.5528, 0.4472, 0.062], ["Se", 0.2203, 0.1166, 0.9974], ["Se", 0.219, 0.1149, 0.1275], ["W", 0.7191, 0.7814, 0.0614], ["Se", 0.3861, 0.4478, 0.9971], ["Se", 0.3896, 0.4517, 0.1258], ["W", 0.8857, 0.1151, 0.063], ["Se", 0.5533, 0.7829, 0.9965], ["Se", 0.5533, 0.7816, 0.1266], ["W", 0.7182, 0.2806, 0.062], ["Se", 0.3857, 0.9498, 0.999], ["Se", 0.387, 0.9495, 0.127], ["W", 0.8855, 0.6143, 0.0612], ["Se", 0.5522, 0.2805, 0.9971], ["Se", 0.553, 0.2822, 0.1275], ["W", 0.0532, 0.9496, 0.0614], ["Se", 0.7171, 0.6121, 0.9978], ["Se", 0.7197, 0.6151, 0.1263], ["W", 0.0532, 0.4482, 0.0626], ["Se", 0.72, 0.1147, 0.9977], ["Se", 0.7178, 0.1153, 0.1269], ["Al", 0.8352, 0.3762, 0.5956], ["Al", 0.091, 0.5648, 0.6664], ["Al", 0.0809, 0.1749, 0.6804], ["O", 0.1271, 0.9027, 0.8645], ["O", 0.9521, 0.5344, 0.625], ["N", 0.9393, 0.9987, 0.3423], ["N", 0.6957, 0.1424, 0.8717], ["Al", 0.9298, 0.9936, 0.2697], ["Al", 0.7788, 0.988, 0.3677], ["N", 0.3579, 0.1291, 0.2743], ["N", 0.2435, 0.0737, 0.7774], ["N", 0.3553, 0.6283, 0.3966], ["N", 0.1897, 0.7233, 0.7961], ["Al", 0.9043, 0.7231, 0.5811], ["Al", 0.1081, 0.3497, 0.6031], ["N", 0.066, 0.886, 0.5993], ["N", 0.8308, 0.0666, 0.4372], ["Al", 0.0051, 0.8543, 0.6665], ["Al", 0.8758, 0.5703, 0.6835], ["N", 0.8568, 0.408, 0.3411], ["N", 0.6946, 0.8084, 0.7186], ["N", 0.2888, 0.3745, 0.2364], ["Al", 0.2441, 0.5952, 0.7972], ["Al", 0.0077, 0.6489, 0.7733], ["Al", 0.5218, 0.2109, 0.636], ["Al", 0.5222, 0.9665, 0.3656], ["N", 0.8013, 0.6703, 0.3367], ["Al", 0.8116, 0.4036, 0.4772], ["N", 0.2667, 0.3083, 0.6978], ["N", 0.1737, 0.7696, 0.4302], ["Al", 0.7698, 0.6577, 0.263], ["Al", 0.7033, 0.6555, 0.6956], ["O", 0.1382, 0.1943, 0.8581], ["N", 0.5126, 0.4801, 0.5161], ["Al", 0.9504, 0.0045, 0.4601], ["N", 0.9959, 0.4265, 0.4741], ["N", 0.355, 0.6542, 0.2592], ["Al", 0.4102, 0.0845, 0.7508], ["Al", 0.4602, 0.5679, 0.805], ["Al", 0.8708, 0.0965, 0.5676], ["Al", 0.6026, 0.6693, 0.521], ["Al", 0.0794, 0.6208, 0.4782], ["Al", 0.5727, 0.4905, 0.4477], ["Al", 0.1706, 0.7595, 0.3601], ["N", 0.629, 0.8141, 0.3566], ["N", 0.1234, 0.4061, 0.779], ["Al", 0.8502, 0.4064, 0.266], ["O", 0.51, 0.8871, 0.4348], ["N", 0.0289, 0.4142, 0.2556], ["Al", 0.6787, 0.3352, 0.7195], ["O", 0.6173, 0.8819, 0.8138], ["O", 0.245, 0.6359, 0.4933], ["O", 0.1533, 0.4537, 0.6617], ["N", 0.7304, 0.5185, 0.7295], ["N", 0.5116, 0.3652, 0.6093], ["N", 0.8799, 0.5819, 0.245], ["Al", 0.0942, 0.1607, 0.3709], ["Al", 0.108, 0.3112, 0.2353], ["N", 0.3143, 0.5429, 0.8521], ["Al", 0.2404, 0.8435, 0.8498], ["O", 0.777, 0.3008, 0.7669], ["N", 0.4168, 0.0473, 0.6067], ["Al", 0.6774, 0.2415, 0.8238], ["N", 0.2585, 0.4652, 0.5641], ["N", 0.2119, 0.9599, 0.5123], ["Al", 0.951, 0.3411, 0.7474], ["Al", 0.9411, 0.8375, 0.3634], ["N", 0.1859, 0.7872, 0.2398], ["Al", 0.8549, 0.6815, 0.4788], ["Al", 0.6116, 0.8961, 0.5893], ["N", 0.9938, 0.6769, 0.523], ["Al", 0.3766, 0.081, 0.5404], ["N", 0.0003, 0.9973, 0.6965], ["O", 0.9125, 0.8324, 0.2473], ["N", 0.8027, 0.0276, 0.2414], ["N", 0.9414, 0.8372, 0.4384], ["Al", 0.1242, 0.0519, 0.5598], ["Al", 0.2803, 0.9459, 0.2912], ["O", 0.3697, 0.1751, 0.8807], ["N", 0.6914, 0.2452, 0.2494], ["Al", 0.326, 0.2491, 0.7521], ["Al", 0.2404, 0.4481, 0.7201], ["N", 0.3804, 0.3745, 0.8043], ["N", 0.7572, 0.6663, 0.5413], ["Al", 0.9405, 0.8045, 0.8531], ["O", 0.5085, 0.0944, 0.497], ["Al", 0.4488, 0.3345, 0.3669], ["O", 0.7066, 0.0345, 0.5371], ["N", 0.099, 0.8522, 0.327], ["Al", 0.6602, 0.0576, 0.4748], ["Al", 0.4246, 0.5403, 0.2462], ["N", 0.4834, 0.2516, 0.7124], ["N", 0.3599, 0.865, 0.3335], ["Al", 0.6408, 0.4756, 0.5579], ["O", 0.8983, 0.6363, 0.8235], ["Al", 0.5075, 0.7188, 0.6964], ["Al", 0.4511, 0.3895, 0.6714], ["N", 0.055, 0.3123, 0.3778], ["Al", 0.6944, 0.2417, 0.3628], ["N", 0.9103, 0.8982, 0.8048], ["Al", 0.2666, 0.2296, 0.2762], ["N", 0.0538, 0.8003, 0.7292], ["Al", 0.826, 0.9754, 0.6926], ["Al", 0.3752, 0.3764, 0.5599], ["Al", 0.2088, 0.3538, 0.832], ["Al", 0.4676, 0.3207, 0.8488], ["N", 0.6982, 0.0848, 0.339], ["Al", 0.531, 0.1924, 0.4424], ["Al", 0.3265, 0.7497, 0.4411], ["O", 0.9686, 0.0398, 0.5295], ["Al", 0.8143, 0.1824, 0.6513], ["Al", 0.1313, 0.9169, 0.4501], ["O", 0.8573, 0.7639, 0.9117], ["Al", 0.629, 0.6577, 0.3361], ["Al", 0.5425, 0.2401, 0.2785], ["Al", 0.7229, 0.5467, 0.8016], ["O", 0.5083, 0.1061, 0.3847], ["Al", 0.2511, 0.4269, 0.3898], ["N", 0.9823, 0.5183, 0.7243], ["O", 0.6372, 0.3772, 0.833], ["O", 0.0848, 0.1471, 0.2563], ["O", 0.3733, 0.9494, 0.7108], ["Al", 0.3631, 0.8775, 0.6386], ["N", 0.7603, 0.5159, 0.4405], ["O", 0.2454, 0.3782, 0.457], ["N", 0.1312, 0.0941, 0.4325], ["O", 0.5283, 0.1004, 0.7968], ["O", 0.0925, 0.1861, 0.6114], ["Al", 0.7233, 0.1118, 0.2693], ["O", 0.2663, 0.7677, 0.579], ["Al", 0.2797, 0.2336, 0.4666], ["O", 0.5267, 0.5164, 0.3801], ["N", 0.4001, 0.9002, 0.8771], ["Al", 0.5415, 0.7392, 0.4157], ["Al", 0.1514, 0.8171, 0.5552], ["O", 0.6306, 0.6839, 0.4532], ["Al", 0.2091, 0.0908, 0.8508], ["N", 0.9259, 0.1937, 0.7051], ["O", 0.7447, 0.3964, 0.5433], ["N", 0.9225, 0.278, 0.5896], ["N", 0.5939, 0.6054, 0.2663], ["O", 0.5278, 0.5675, 0.6772], ["N", 0.6384, 0.6397, 0.8154], ["Al", 0.5647, 0.9823, 0.8422], ["Al", 0.2208, 0.8123, 0.7302], ["Al", 0.1816, 0.4583, 0.4985], ["Al", 0.9166, 0.2634, 0.4296], ["Al", 0.0225, 0.7656, 0.2642], ["N", 0.289, 0.2022, 0.5375], ["Al", 0.7239, 0.8222, 0.7938], ["Al", 0.362, 0.6779, 0.5749], ["N", 0.7127, 0.2788, 0.653], ["N", 0.2747, 0.2942, 0.3468], ["N", 0.8434, 0.6932, 0.6498], ["N", 0.5233, 0.7599, 0.5412], ["N", 0.376, 0.6131, 0.7473], ["Al", 0.0259, 0.4269, 0.3348], ["Al", 0.0474, 0.9508, 0.7592], ["N", 0.4694, 0.7933, 0.6387], ["N", 0.7285, 0.2402, 0.4397], ["Al", 0.7665, 0.5028, 0.3644], ["Al", 0.3451, 0.6947, 0.3307], ["N", 0.6027, 0.3443, 0.3376], ["N", 0.7707, 0.0069, 0.6283], ["O", 0.2156, 0.7299, 0.6729], ["Al", 0.1676, 0.609, 0.2573], ["N", 0.1526, 0.6063, 0.3293], ["N", 0.451, 0.2948, 0.4363], ["H", 0.8908, 0.5824, 0.2056], ["H", 0.419, 0.7467, 0.2435], ["H", 0.2129, 0.8124, 0.2023], ["H", 0.7929, 0.0126, 0.2027], ["H", 0.4165, 0.9736, 0.9033], ["H", 0.7622, 0.7282, 0.9048], ["H", 0.7794, 0.153, 0.889], ["H", 0.338, 0.5878, 0.8873]]}, "definitions": "The barrier for holes is the channel's valence edge less the insulator's, and that for electrons is the insulator's conduction edge less the channel's. By our own rule, the glass's valence edge passes over one filled level for every 20 anions, which in oxides usually puts it 0.2 to 0.7 eV under the highest, and with nitrogen can put it further. Its conduction edge passes over up to as many empty levels that are spread over fewer than ten atoms.", "run_times": ["r²SCAN and HSE06 on the channel in our DFT code, 2 runs (3 to 12 atoms): 24 to 45 s each on 16 vCPUs (AMD EPYC, Intel Xeon).", "melt, quench and vibrations of the glass with PET-MAD, 6 runs (135 atoms): 2,981 to 3,969 s each on 4 vCPUs (AMD EPYC).", "r²SCAN relaxation of the glass in our DFT code, 6 runs (135 atoms): 101 to 313 s each on 16 vCPUs (AMD EPYC, Intel Xeon).", "levels of the glass in our DFT code, once with HSE06 and twice with dielectric-dependent PBE0, 6 runs (135 atoms): 125 to 267 s each on 16 vCPUs (AMD EPYC).", "melt and quench of the film with PET-MAD, 16 runs (176 atoms): 951 to 3,625 s each on 4 vCPUs (AMD EPYC, Intel Xeon).", "relaxation of the sheet on the film with PET-MAD and D3, 16 runs (212 atoms): 195 to 1,194 s each on 4 vCPUs (AMD EPYC, Intel Xeon).", "r²SCAN+rVV10 relaxation of the stack in our DFT code, 16 runs (212 atoms): 58 to 149 s each on 16 vCPUs (AMD EPYC, Intel Xeon)."]}